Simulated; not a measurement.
{"formula": "Nb2C", "space_group": "P-3m1", "property": "Seebeck coefficient against doping and temperature", "of": {"carriers": "electrons"}, "method": {"name": "Boltzmann equation at a constant relaxation time, on HSE06's bands with spin–orbit coupling, as our own script fitted them to its levels and r²SCAN's", "program": "The DFT code and BoltzTraP2 26.3.1", "known_error": "In our tests on five undoped semimetals at 300 K, it had the wrong sign in two, and missed the measured coefficients by 8 to 79 μV/K, while it gave another, Fe₂VAl, a false gap of about 1 eV. In later tests with the DFT code on ScAs and WSi₂, whose bands overlap by over 1 eV, it had the right signs, and missed their small coefficients by up to 7 μV/K. Our only test on a doped crystal whose bands overlap by over 0.1 eV in r²SCAN was Cu₃SbSe₄, which is really a semiconductor, and there it missed measured coefficients by up to 370 μV/K."}, "notes": ["BoltzTraP2 interpolated the bands from 649 k-points that symmetry leaves distinct, and misses further points near the edges by about 9 meV.", "Each mass is that of one parabolic band with as many electrons and the same conductivity or Seebeck coefficient. Those are of the electrons alone, and count the undoped crystal's own among them.", "The values without an axis are for grains of all orientations side by side.", "While one sign of carrier conducts, the coefficient depends on how the relaxation time changes with energy, and not on its length. The second set of values has scattering in proportion to the density of states, which in doped crystals missed measurements by more, nearly always falling short, and sometimes had the wrong sign. Among undoped semimetals it had the measured sign in CoSi, NbP, NbAs, TaAs and ScAs, but on r²SCAN's bands not in Fe₂VAl.", "Doping only moves the Fermi level in the static crystal's bands, which is crude at 10²¹ per cm³. Phonon drag and polarons are left out, and whether the crystal can be so doped or so heated isn't calculated.", "The remaining notes are on the crystal's structure and ground state.", "A real form can lie above another if it is made at high pressure or temperature. DFT can also misrank two forms, as r²SCAN puts rutile above anatase, and hcp Co above bcc."], "caution": "Some of these results are doubtful; see the notes after them.", "structure": {"cell": {"a": 3.133, "c": 4.983}, "sites": [["Nb", "2d", "1/3", "2/3", 0.2504], ["C", "1a", 0, 0, 0]], "relaxed_in": "r²SCAN", "starting_structure": "a calculated one from the Materials Project"}, "values": {"net_doping_per_cm3": [1e+18, 1e+19, 1e+20, 1e+21], "seebeck_coefficient_microvolt_per_K": {"300 K": [-27, -27, -26, -22], "600 K": [-47, -47, -47, -42], "900 K": [-59, -59, -59, -57]}, "seebeck_coefficient_with_scattering_by_density_of_states_microvolt_per_K": {"300 K": [-16, -16, -16, -17], "600 K": [-31, -31, -31, -30], "900 K": [-40, -40, -40, -37]}, "seebeck_coefficient_by_axis_microvolt_per_K": {"a": {"300 K": [-28, -28, -27, -24], "600 K": [-49, -49, -49, -44], "900 K": [-61, -61, -61, -59]}, "c": {"300 K": [-25, -25, -25, -21], "600 K": [-45, -45, -44, -39], "900 K": [-58, -58, -58, -54]}}, "conductivity_over_relaxation_time_1e18_per_ohm_m_s": {"300 K": [210, 210, 210, 260], "600 K": [210, 210, 210, 260], "900 K": [210, 220, 220, 260]}, "conductivity_over_relaxation_time_by_axis_1e18_per_ohm_m_s": {"a": {"300 K": [190, 190, 190, 240], "600 K": [190, 190, 200, 240], "900 K": [200, 200, 200, 240]}, "c": {"300 K": [240, 240, 250, 300], "600 K": [240, 240, 250, 300], "900 K": [250, 250, 250, 300]}}, "undoped_seebeck_coefficient_microvolt_per_K": {"300 K": -27, "600 K": -47, "900 K": -59}, "undoped_seebeck_coefficient_with_scattering_by_density_of_states_microvolt_per_K": {"300 K": -16, "600 K": -31, "900 K": -40}, "undoped_seebeck_coefficient_by_axis_microvolt_per_K": {"a": {"300 K": -28, "600 K": -49, "900 K": -61}, "c": {"300 K": -25, "600 K": -45, "900 K": -58}}, "undoped_conductivity_over_relaxation_time_1e18_per_ohm_m_s": {"300 K": 210, "600 K": 210, "900 K": 210}, "undoped_conductivity_over_relaxation_time_by_axis_1e18_per_ohm_m_s": {"a": {"300 K": 190, "600 K": 190, "900 K": 200}, "c": {"300 K": 240, "600 K": 240, "900 K": 250}}, "undoped_carriers_of_each_sign_per_cm3": {"300 K": 1.1e+21, "600 K": 1.2e+21, "900 K": 1.3e+21}, "fermi_level_above_the_conduction_band_bottom_eV": {"300 K": [0.28, 0.28, 0.29, 0.34], "600 K": [0.27, 0.28, 0.28, 0.34], "900 K": [0.27, 0.27, 0.28, 0.33]}, "conductivity_mass_in_electron_masses": {"300 K": [0.18, 0.18, 0.18, 0.21], "600 K": [0.19, 0.19, 0.2, 0.22], "900 K": [0.21, 0.21, 0.22, 0.24]}, "seebeck_mass_in_electron_masses": {"300 K": [1.4, 1.4, 1.4, 1.4], "600 K": [1.4, 1.4, 1.4, 1.4], "900 K": [1.4, 1.4, 1.4, 1.4]}, "highest_power_factor_over_relaxation_time_1e10_W_per_m_K2_s": {"300 K": 15, "600 K": 47, "900 K": 84}, "doping_at_that_power_factor_per_cm3": {"300 K": 1e+17, "600 K": 4e+20, "900 K": 1e+21}, "seebeck_coefficient_at_that_power_factor_microvolt_per_K": {"300 K": -27, "600 K": -46, "900 K": -57}, "overlap_of_these_bands_eV": 0.63}, "ground_state": {"method": "r²SCAN", "program": "dft", "energy_above_hull_meV_per_atom": 11, "magnetic_order": "none"}, "notes_on_the_results": {"notes": ["The bands are r²SCAN's, corrected by a fit to HSE06's own levels at 99 k-points. Near the edges the fit misses a point that is left out of it by about 13 meV, on average.", "The bands have an overlap of 0.63 eV, against an overlap of 0.56 eV in r²SCAN with spin–orbit coupling. A narrow gap or an overlap can change much with the method, and these results with it.", "Within 0.3 eV of their bottom, the conduction bands have minima at a point near k = (0.14, 0.25, 0.35) (12 valleys) and at A (one valley, 0.14 eV higher). Here k is in the reciprocal axes of the conventional cell. Near the valence band's top the fit misses one of HSE06's own levels by 26 meV. Valleys with a barrier of under 15 meV between them count as one.", "If the real crystal has a gap, even HSE06 may leave it too narrow or closed, since the structure was relaxed without one, which can move the bonds that set it.", "The undoped crystal's own electrons and holes change the coefficient by 10 μV/K or more up to 10²¹ per cm³ at 300 K, up to 10²¹ at 600 K and up to 10²¹ at 900 K, and the second set's often at heavier doping and lower temperature too. Those values hang on the overlap, and on giving electrons and holes the same relaxation time.", "The undoped values hang on the overlap, and the coefficient above all on the assumption that electrons and holes have the same relaxation time.", "The highest power factor is sought among the dopings of 10¹⁷ to 10²¹ per cm³ that give the coefficient the carriers' own sign, and leave the Fermi level within 0.5 eV of the overlap. At 300 and 900 K it is still rising at one of those limits. At 300, 600 and 900 K its coefficient is under 100 μV/K in size, so the carriers' own conduction of heat would leave a poor thermoelectric.", "The remaining notes are on the crystal's structure and ground state.", "The crystal lies 11 meV per atom above another structure of this formula, one from the Materials Project in space group Pnma."]}, "run_times": {"this_property": ["r²SCAN+SOC single point with band energies, 3 runs (3 atoms, 1,521 k-points): from 8 s (bands at 267 k-points) to 28 s (bands at 300 k-points) on 16 vCPUs (AMD EPYC), summing to 46 s.", "r²SCAN+SOC single point with band energies, 3 runs (3 atoms, 1,521 k-points): from 12 s (bands at 31 k-points) to 18 s (bands at 72 k-points) on 4 vCPUs, summing to 45 s.", "Gaussian-process model of a hybrid's correction to the bands, 4 runs: 2 s each on 4 vCPUs, summing to 8 s.", "HSE06+SOC single point with band energies, 3 runs (3 atoms, 240 k-points, light settings): from 2.2 min (bands at 20 k-points) to 3.2 min (bands at 28 k-points) on 16 vCPUs (AMD EPYC), summing to 7.9 min.", "BoltzTraP2, band interpolation and Boltzmann transport (3 atoms, 6 bands, 649 irreducible k-points): 17 s on 4 vCPUs (Intel Xeon).", "BoltzTraP2, band interpolation and search for valleys (3 atoms, 6 bands, 649 irreducible k-points): 11 s on 4 vCPUs (Intel Xeon).", "Together these used 2.4 vCPU-hours."]}}